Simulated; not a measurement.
{"title": "N₂H₄(g) + CH₃* → N₂H₃* + CH₄(g), at a surface Ga atom on GaN(11-20)", "sort": "exchange with a surface group", "process": "epitaxy on GaN from the vapour, or its doping, pretreatment or contamination", "equation": "N₂H₄(g) + CH₃* → N₂H₃* + CH₄(g)", "surface": "GaN(11-20): the unreconstructed a-plane. It is clean but for the reacting site. The site is two bonded surface atoms (Ga and N), of which the first bears CH₃ and the second H. The step takes place at the first of those two atoms. In the equation, * marks a group on the surface.", "molecules": ["hydrazine"], "series": [{"series": "exchange with a surface group, as the reaction changes (crystal: GaN; face: (11-20); cover of the other sites: none; other atom's group: H; at a surface Ga atom)", "what_changes": "the reaction", "here": "N₂H₄(g) + CH₃* → N₂H₃* + CH₄(g)"}, {"series": "exchange with a surface group, as the face changes (reaction: N₂H₄(g) + CH₃* → N₂H₃* + CH₄(g); crystal: GaN; cover of the other sites: none; other atom's group: H; at a surface Ga atom)", "what_changes": "the face", "here": "(11-20)"}, {"series": "exchange with a surface group, as the crystal changes (reaction: N₂H₄(g) + CH₃* → N₂H₃* + CH₄(g); face: (11-20); cover of the other sites: none; other atom's group: H)", "what_changes": "the crystal", "here": "GaN, at a surface Ga atom"}], "method": {"slab": "The slab has 5 atomic layers, and was built at the bulk's r²SCAN+rVV10 lattice constants. Its lowest layer is held, as is the underside's ending of H. The top's reconstruction and cover were chosen, and weren't tested against others. For this record DFT relaxed all but the 32 held atoms of the slab's 101 (Ga₄₀CH₂₀N₄₀), in a periodic cell of 11.01 by 10.35 Å at 90° (1.14 nm²) that is 25 Å high. Any DFT that went into making the slab beforehand, as for its lattice constants, was done in our DFT code, another plane-wave PAW code.", "dft": "Plane-wave PAW DFT in VASP 6.6.1, with a cutoff of 500 eV, a 2×2 mesh of k-points shifted from Γ by 0.5 and 0.5 of a step, Gaussian smearing of 0.02 eV and a dipole correction. Each gas is one molecule in a box, at the same cutoff. The PAW datasets are VASP's C_GW_new, Ga_d, H_GW and N_GW_new, whose projectors are applied in real space on slabs. Structures were converged on r²SCAN+rVV10's own forces, to 0.03 eV/Å unless a doubt says otherwise, by our optimiser, in which a learned potential only chooses the next point. Each energy is then a single point from a fresh start, with its total moment held at a whole number. Where a closed shell on a slab had orbitals that polarise easily, or a narrow gap, a start with opposed moments was tried too, and a triplet if that won, if the gap was narrow or, in r²SCAN+rVV10, if one atom had filled and empty levels close together. A molecule with a small gap was tried at other total moments. Other methods began from r²SCAN+rVV10's moments, and on a slab kept an open shell's total. The lowest state is given, and that search can miss a lower one. The values in HSE06-D3(BJ), rev-vdW-DF2 and RPBE are such single points on r²SCAN+rVV10's structures, and not those methods' own minima or saddles. RPBE has no dispersion term, so can put a state that dispersion binds, as it does a large adsorbed molecule, far too high. Short launches in RPBE start each run, seed its spins, and print the charges of r²SCAN+rVV10's orbitals, which they then hold still. Their energies and forces, of which VASP can warn, aren't used.", "search": "Paths were searched with the potential PET-MAD (PET-MAD-S 1.6, learned from r²SCAN without spin), with D3(BJ) added. From 3 choices of reacting atoms it relaxed 106 poses with the bonds half made, tried to climb from 12 of them to saddles, and drove the bonds from 10 other starts, and found 22 paths, repeats included. A first search, which drew the gas to the group's own site, gave a higher path. This one drew it to the bare atoms beside that site. 6 of the lowest paths were then tried in DFT. The record gives one that runs downhill from the gas if there is one, and otherwise the lowest, preferring those without side reactions. Each saddle has a negative curvature in DFT, and was followed down on both sides. A lower path, or another reaction altogether, may exist. Any barrier between the gas and the path's start wasn't searched for in DFT.", "zero_point_terms": "They are harmonic, from the vibrations of 19 atoms at and around the reacting bonds, with all the others held. Each is for r²SCAN+rVV10's own states, and needn't suit a method whose value is between others. DFT's are from central differences of 0.03 Å, which soften the turning of an X–H, so that a free H₂'s or HF's reads up to about 200i cm⁻¹. "}, "known_errors": ["This sort of step hasn't been checked against measurements. Where 17 of our saddles' energies from the gas were set against experiments, mostly for small molecules on silicon and metals, r²SCAN+rVV10 was off by 0.38 eV on average (70% of their mean size), and too low in 16. On the same structures the error was 0.30 eV (55%) in rev-vdW-DF2, 0.28 eV (51%) in RPBE. These checks, and any counts of repeated searches, are from calculations in our DFT code, another code. On our DFT code's structures for 81 cases, VASP's barriers and energies differed from that code's by a mean 0.016 eV in r²SCAN+rVV10 (1.4% of their mean size), by 0.009 eV or less in HSE06-D3(BJ) and RPBE (under 1%), and by 0.031 eV in rev-vdW-DF2 (3%). In the 38 quickest of 64 cases that were repeated whole, r²SCAN+rVV10's values differed by a median 0.013 eV (1%). But three of those searches ended with another path or site, and had values up to fourfold, or 1.5 eV, apart.", "In 94 random steps of this kind, a second search with two to four times the tries found a path more than 0.1 eV lower, or one with no barrier, in 6, where barriers averaged 1.0 eV. Six slower ones hadn't ended, and neither search can find a mechanism that wasn't among its routes.", "In our DFT code, a finer k-mesh moved barriers and reaction energies by under 0.01 eV on average (under 1%), and by 0.17 eV at most.", "Energies are electronic ones, extrapolated to no smearing, with no zero-point, thermal or entropy terms and no spin–orbit coupling. They hold for this slab and coverage, and the slab's size wasn't varied for this case."], "reacting_bonds": {"site_and_mechanism": "the molecule's H atom bonds to the surface group's C atom, and the rest of the molecule stays on the surface", "bonds_to_form": ["H104–C98"], "bonds_to_break": ["N103–H104", "Ga10–C98"], "pairs_that_the_search_drew_together": ["N103–Ga6"]}, "outcome": "One saddle was found on the path.", "values": [{"quantity": "barrier", "definition": "The energy of the saddle less that of the adsorbed complex. The path itself starts 0.12 eV above the latter, and no barrier between those two was calculated.", "eV": {"r²SCAN+rVV10": 1.8, "HSE06-D3(BJ)": 1.89, "rev-vdW-DF2": 1.76, "RPBE": 1.9}, "agreement": "The slab's 3 methods with dispersion span 0.13 eV, or 7% of r²SCAN+rVV10's value.", "zero_point_term_to_add_eV": {"r²SCAN+rVV10": -0.12}}, {"quantity": "saddle's energy from the gas", "definition": "The energy of the saddle less that of the reactants apart. It's negative where the saddle lies below the gas's level.", "eV": {"r²SCAN+rVV10": -0.52, "HSE06-D3(BJ)": -0.32, "rev-vdW-DF2": -0.37, "RPBE": 0.73}, "agreement": "The slab's 3 methods with dispersion agree on the sign, and span 0.20 eV, or 38% of r²SCAN+rVV10's value. RPBE, without dispersion, has the opposite sign to r²SCAN+rVV10.", "zero_point_term_to_add_eV": {"r²SCAN+rVV10": -0.09}}, {"quantity": "reverse barrier", "definition": "The energy of the saddle less that of the path's end.", "eV": {"r²SCAN+rVV10": 0.46, "HSE06-D3(BJ)": 0.47, "rev-vdW-DF2": 0.45, "RPBE": 0.66}, "agreement": "The slab's 3 methods with dispersion span 0.02 eV, or 4% of r²SCAN+rVV10's value.", "zero_point_term_to_add_eV": {"r²SCAN+rVV10": -0.1}}, {"quantity": "adsorption energy", "definition": "The energy of the adsorbed complex less that of the reactants apart. It's negative where the gas binds, before it reacts. Only places near the reacting sites were searched.", "eV": {"r²SCAN+rVV10": -2.32, "HSE06-D3(BJ)": -2.21, "rev-vdW-DF2": -2.13, "RPBE": -1.17}, "agreement": "The slab's 3 methods with dispersion agree on the sign, and span 0.19 eV, or 8% of r²SCAN+rVV10's value. RPBE, without dispersion, has the same sign as r²SCAN+rVV10.", "zero_point_term_to_add_eV": {"r²SCAN+rVV10": 0.03}}, {"quantity": "reaction energy", "definition": "The energy of the products apart less that of the reactants apart. It's negative where the step releases energy. The surface after was relaxed from this path's end, and may not be in its lowest form.", "eV": {"r²SCAN+rVV10": -0.65, "HSE06-D3(BJ)": -0.45, "rev-vdW-DF2": -0.6, "RPBE": -0.19}, "agreement": "The slab's 3 methods with dispersion agree on the sign, and span 0.20 eV, or 31% of r²SCAN+rVV10's value. RPBE, without dispersion, has the same sign as r²SCAN+rVV10.", "zero_point_term_to_add_eV": {"r²SCAN+rVV10": -0.02}}, {"quantity": "reaction energy to the lowest product found", "definition": "The same equation's energy, to the lowest product of a separate search over sites and conformers, which a learned potential proposed and DFT relaxed. This case's series take this value. In it Ga5 is bonded to N4, N103, N19 and N7; Ga10 is bonded to N12, N24 and N7; N103 is bonded to H105, N102 and Ga5. It's also held by Ga1–N102.", "eV": {"r²SCAN+rVV10": -1.34, "HSE06-D3(BJ)": -1.18, "rev-vdW-DF2": -1.27, "RPBE": -0.84}, "agreement": "The slab's 3 methods with dispersion agree on the sign, and span 0.16 eV, or 12% of r²SCAN+rVV10's value. RPBE, without dispersion, has the same sign as r²SCAN+rVV10."}, {"quantity": "reaction energy before anything leaves", "definition": "The energy of the path's end less that of the reactants apart.", "eV": {"r²SCAN+rVV10": -0.98, "HSE06-D3(BJ)": -0.79, "rev-vdW-DF2": -0.82, "RPBE": 0.07}, "agreement": "The slab's 3 methods with dispersion agree on the sign, and span 0.19 eV, or 19% of r²SCAN+rVV10's value. RPBE, without dispersion, has the opposite sign to r²SCAN+rVV10.", "zero_point_term_to_add_eV": {"r²SCAN+rVV10": 0.01}}, {"quantity": "desorption energy of what leaves", "definition": "The energy of the products apart less that of the path's end. It includes the surface's relaxation afterwards, and no barrier to it was searched for.", "eV": {"r²SCAN+rVV10": 0.33, "HSE06-D3(BJ)": 0.35, "rev-vdW-DF2": 0.21, "RPBE": -0.25}, "agreement": "The slab's 3 methods with dispersion agree on the sign, and span 0.14 eV, or 42% of r²SCAN+rVV10's value. RPBE, without dispersion, has the opposite sign to r²SCAN+rVV10.", "zero_point_term_to_add_eV": {"r²SCAN+rVV10": -0.03}}], "rate_constants": {"about": "log₁₀ of rates in s⁻¹ over one saddle at one site, by harmonic transition-state theory. Each takes its method's energies, and r²SCAN+rVV10's quantum vibrations of the atoms that the zero-point terms cover, with those under 50 cm⁻¹ raised to that. The spread is that of the methods with dispersion. It isn't the whole error, since tunnelling, other paths, anharmonic motion and the other atoms' entropy are left out. None is given where a barrier is too low for the theory, or from a molecule that the method binds by under 3kT. They haven't been checked against measurements, and aren't rates of growth or etching.", "tables": [{"of": "From the gas over the saddle. It's for a free site and an ideal gas at 1 Torr, and holds while adsorbed molecules mostly desorb again. None is given where they would mostly fill the site.", "rates": [{"celsius": 700, "log10_per_second": {"r²SCAN+rVV10": 2.5, "HSE06-D3(BJ)": 1.5, "rev-vdW-DF2": 1.7, "RPBE": -4.0}, "spread_in_decades": 1.0}, {"celsius": 900, "log10_per_second": {"r²SCAN+rVV10": 2.1, "HSE06-D3(BJ)": 1.2, "rev-vdW-DF2": 1.4, "RPBE": -3.3}, "spread_in_decades": 0.9}, {"celsius": 1100, "log10_per_second": {"r²SCAN+rVV10": 1.8, "HSE06-D3(BJ)": 1.0, "rev-vdW-DF2": 1.2, "RPBE": -2.8}, "spread_in_decades": 0.8}]}, {"of": "From the adsorbed complex over the saddle. The molecule can desorb instead, so this doesn't rank gases by how readily they react.", "rates": [{"celsius": 700, "log10_per_second": {"r²SCAN+rVV10": 3.4, "HSE06-D3(BJ)": 3.0, "rev-vdW-DF2": 3.7, "RPBE": 2.9}, "spread_in_decades": 0.7}, {"celsius": 900, "log10_per_second": {"r²SCAN+rVV10": 5.0, "HSE06-D3(BJ)": 4.6, "rev-vdW-DF2": 5.1, "RPBE": 4.5}, "spread_in_decades": 0.5}, {"celsius": 1100, "log10_per_second": {"r²SCAN+rVV10": 6.0, "HSE06-D3(BJ)": 5.7, "rev-vdW-DF2": 6.2, "RPBE": 5.7}, "spread_in_decades": 0.5}]}, {"of": "Backwards from the path's end over the saddle. The molecule can desorb instead, so this doesn't rank gases by how readily they react.", "rates": [{"celsius": 700, "log10_per_second": {"r²SCAN+rVV10": 8.8, "HSE06-D3(BJ)": 8.7, "rev-vdW-DF2": null, "RPBE": null}}, {"celsius": 900, "log10_per_second": {"r²SCAN+rVV10": null, "HSE06-D3(BJ)": 9.0, "rev-vdW-DF2": null, "RPBE": null}}]}]}, "notes": ["HSE06-D3(BJ)'s exact exchange is on VASP's coarser grid (PRECFOCK = Fast). "], "states": {"about": "All of these are r²SCAN+rVV10's, unless a key names another method. An atom's number is its place in the cell, and a bonded neighbour is any atom within about 1.3 times the sum of the covalent radii, which at a saddle can be a mere contact. Energies count from the surface before the step, with any arriving gas far away. An imaginary wavenumber is from DFT's curvature along a direction that the optimiser's model gave, so its size is roughly a lower limit. Stiff vibrations are the harmonic ones above 1300 cm⁻¹, of the atoms around the reacting bonds alone. A slab's gap and edges are those of the whole thin slab at its k-points, surface states and underside included, so they aren't the material's own. Those points omit Γ, so they can overstate even the slab's gap, and serve only to compare states. Where a molecule has no bound empty level, its LUMO is a state of its box. The dipole is the whole cell's, and is positive where its positive end is on top. Bader's charges are from VASP's smooth valence density, in basins that critic2 found, and in tests lay up to 0.23 e from those of our DFT code (about 6% of Si's, and 10% of H's). ", "in_order": [{"state": "the surface before the step", "is": "a minimum", "lengths_Å": {"Ga10–C98": 1.96}, "stiff_vibrations_per_cm": [1433, 1460, 3016, 3105, 3132, 3439], "bonded_neighbours_Å": {"Ga6": "N8 1.83, N3 1.86, N20 1.92", "Ga10": "N12 1.89, N24 2.02, N7 2.07, C98 1.96", "C98": "H101 1.09, H99 1.09, H100 1.10, Ga10 1.96"}, "bader_charges_e": {"Ga6": 1.51, "Ga10": 1.51, "C98": -0.38}, "gap_eV": {"r²SCAN+rVV10": 2.62, "HSE06-D3(BJ)": 3.48}, "band_edges_from_the_vacuum_eV": {"r²SCAN+rVV10": {"highest_filled": -5.66, "lowest_empty": -3.04}, "HSE06-D3(BJ)": {"highest_filled": -6.13, "lowest_empty": -2.65}}, "dipole_e_Å": 0.1}, {"state": "the arriving gas", "is": "a molecule of N₂H₄", "lengths_Å": {"N103–H104": 1.01}, "stiff_vibrations_per_cm": [1331, 1667, 1681, 3417, 3431, 3526, 3533], "bonded_neighbours_Å": {"N103": "H104 1.01, H105 1.02, N102 1.44", "H104": "N103 1.01"}, "bader_charges_e": {"N103": -0.8, "H104": 0.41}, "homo_lumo_gap_eV": {"r²SCAN+rVV10": 5.73, "HSE06-D3(BJ)": 6.29}}, {"state": "the adsorbed complex", "is": "a minimum off the path, the lowest that was found with the gas whole, which may lie at another site", "energy_eV": -2.32, "lengths_Å": {"N103–H104": 1.02, "N102–Ga2": 2.2, "N103–Ga14": 2.22}, "bonded_neighbours_Å": {"Ga2": "N4 1.89, N15 1.90, N32 1.94, N102 2.20", "Ga14": "N16 1.88, N11 1.91, N28 1.96, N103 2.22", "N102": "H106 1.02, H107 1.07, N103 1.47, Ga2 2.20", "N103": "H104 1.02, H105 1.11, N102 1.47, Ga14 2.22", "H104": "N103 1.02"}, "bader_charges_e": {"Ga2": 1.6, "Ga14": 1.59, "N102": -0.93, "N103": -0.92, "H104": 0.45, "sum over the atoms from the gas": 0.09}, "gap_eV": {"r²SCAN+rVV10": 2.93, "HSE06-D3(BJ)": 3.78}, "dipole_e_Å": 0.69, "other_bonds_since_the_reactants": "Ga2–N102 and Ga14–N103 formed"}, {"state": "the path's start", "is": "a minimum", "energy_eV": -2.2, "lengths_Å": {"H104–C98": 2.66, "N103–H104": 1.06, "Ga10–C98": 1.97, "N103–Ga6": 2.23}, "other_bonds_since_the_reactants": "Ga2–N102 formed"}, {"state": "the saddle", "is": "a saddle", "energy_eV": -0.52, "lengths_Å": {"H104–C98": 1.29, "N103–H104": 1.53, "Ga10–C98": 2.11, "N103–Ga6": 2.06}, "angles_deg": {"N103–H104–C98": 163, "Ga10–C98–H104": 136}, "imaginary_wavenumber_per_cm": 857, "bonded_neighbours_Å": {"Ga6": "N8 1.91, N3 1.92, N20 1.97, N103 2.06", "Ga10": "N12 1.87, N24 1.96, N7 2.02, C98 2.11", "C98": "H100 1.09, H99 1.09, H101 1.14, H104 1.29, Ga10 2.11", "N103": "H105 1.02, N102 1.49, Ga6 2.06", "H104": "C98 1.29"}, "bader_charges_e": {"Ga6": 1.62, "Ga10": 1.57, "C98": -0.72, "N103": -0.87, "H104": 0.36}, "gap_eV": {"r²SCAN+rVV10": 2.79, "HSE06-D3(BJ)": 3.63}, "dipole_e_Å": 0.72, "other_bonds_since_the_reactants": "Ga2–N102 formed"}, {"state": "the path's end", "is": "a minimum", "energy_eV": -0.98, "lengths_Å": {"H104–C98": 1.09, "N103–H104": 3.03, "Ga10–C98": 2.6, "N103–Ga6": 1.98}, "bonded_neighbours_Å": {"Ga6": "N8 1.92, N3 1.95, N103 1.98, N20 1.99", "Ga10": "N12 1.83, N24 1.89, N7 1.95", "C98": "H99 1.09, H100 1.09, H104 1.09, H101 1.11", "N103": "H105 1.02, N102 1.49, Ga6 1.98", "H104": "C98 1.09"}, "bader_charges_e": {"Ga6": 1.64, "Ga10": 1.59, "C98": 0.01, "N103": -0.87, "H104": 0.0}, "gap_eV": {"r²SCAN+rVV10": 2.47, "HSE06-D3(BJ)": 3.39}, "dipole_e_Å": 0.62, "other_bonds_since_the_reactants": "Ga2–N102 formed"}, {"state": "the surface after the step", "is": "a minimum", "lengths_Å": {"N103–Ga6": 1.97}, "stiff_vibrations_per_cm": [1358, 1439, 1547, 2945, 3408, 3453, 3462], "bonded_neighbours_Å": {"Ga6": "N8 1.92, N3 1.95, N103 1.97, N20 1.99", "Ga10": "N12 1.82, N24 1.87, N7 1.94", "N103": "H105 1.02, N102 1.48, Ga6 1.97"}, "bader_charges_e": {"Ga6": 1.65, "Ga10": 1.53, "N103": -0.87}, "gap_eV": {"r²SCAN+rVV10": 2.26, "HSE06-D3(BJ)": 3.2}, "band_edges_from_the_vacuum_eV": {"r²SCAN+rVV10": {"highest_filled": -4.83, "lowest_empty": -2.57}, "HSE06-D3(BJ)": {"highest_filled": -5.4, "lowest_empty": -2.2}}, "dipole_e_Å": 0.49, "other_bonds_since_the_reactants": "Ga2–N102 formed"}, {"state": "the leaving gas", "is": "a molecule of CH₄", "lengths_Å": {"H104–C98": 1.09}, "bonded_neighbours_Å": {"C98": "H99 1.09, H100 1.09, H104 1.09, H101 1.09", "H104": "C98 1.09"}, "bader_charges_e": {"C98": 0.11, "H104": -0.04}, "homo_lumo_gap_eV": {"r²SCAN+rVV10": 9.68, "HSE06-D3(BJ)": 10.15}}]}, "structures": {"about": "Positions in Å of the reacting groups and the atoms that hold them, with the vacuum along +z. The slab is periodic in its plane, so two bonded atoms may be printed a cell apart. The minima and saddles are r²SCAN+rVV10's.", "the path's start": "Ga2 6.43 0.16 13.61; N3 11.87 1.96 13.69; Ga6 10.08 2.61 13.63; N7 4.57 4.58 13.65; N8 10.03 4.48 13.68; Ga10 6.50 5.27 13.84; N12 6.46 7.15 13.67; N20 9.14 1.95 12.05; N24 7.29 4.58 12.13; C98 7.13 4.69 15.62; H99 8.22 4.58 15.61; H100 6.88 5.49 16.32; H101 6.66 3.76 15.96; N102 8.13 0.38 15.04; N103 8.57 1.78 15.04; H104 7.70 2.27 14.68; H105 8.76 2.08 15.99; H106 8.95 -0.19 14.66; H107 7.90 0.10 15.99", "the saddle": "Ga2 6.47 0.22 13.64; N3 11.85 1.98 13.68; Ga6 10.02 2.57 13.70; N7 4.56 4.58 13.64; N8 10.03 4.48 13.67; Ga10 6.46 5.27 13.72; N12 6.47 7.14 13.72; N20 9.13 1.95 12.05; N24 7.30 4.58 12.09; C98 7.33 4.19 15.32; H99 8.28 4.69 15.13; H100 6.80 4.43 16.24; H101 6.88 3.39 14.64; N102 8.15 0.50 15.06; N103 8.80 1.83 15.17; H104 7.93 3.06 15.44; H105 9.41 1.74 15.99; H106 8.90 -0.16 14.73; H107 7.84 0.23 15.99", "the path's end": "Ga2 6.50 0.25 13.67; N3 11.83 1.98 13.68; Ga6 9.96 2.54 13.76; N7 4.55 4.58 13.64; N8 10.01 4.46 13.69; Ga10 6.34 5.33 13.50; N12 6.47 7.15 13.70; N20 9.13 1.95 12.05; N24 7.31 4.57 12.06; C98 7.32 4.64 15.82; H99 8.22 5.12 15.42; H100 6.56 5.38 16.10; H101 6.97 3.85 15.13; N102 8.14 0.43 15.03; N103 8.82 1.75 15.17; H104 7.61 4.07 16.70; H105 9.43 1.61 15.97; H106 8.87 -0.26 14.74; H107 7.79 0.20 15.96"}, "notes_on_the_results": {"doubts": ["In its lowest product the fragment is on a neighbouring Ga atom, and the group's own site is bare, so the reaction energy includes any difference between those sites."]}, "run_times": ["relaxations with the learned potential PET-MAD and D3(BJ) (101 atoms): 38 s on 8 vCPUs (AMD EPYC).", "search for the step's paths with the learned potential PET-MAD and D3(BJ), 2 runs (107 atoms): 834 to 1,284 s each on 16 vCPUs (AMD EPYC, Intel Xeon).", "r²SCAN+rVV10 relaxation in VASP, with the learned potential PET-MAD choosing the steps, 13 runs (101 to 107 atoms): 666 to 1,370 s each on 32 vCPUs (AMD EPYC, Intel Xeon).", "r²SCAN+rVV10 single point in VASP, after a rough start in RPBE, 19 runs (101 to 107 atoms): 505 to 1,042 s each on 32 vCPUs (AMD EPYC, Intel Xeon).", "r²SCAN+rVV10 relaxation of a molecule in VASP, with the learned potential PET-MAD choosing the steps, 3 runs (5 to 6 atoms): 63 to 156 s each on 8 vCPUs (AMD EPYC, Intel Xeon).", "r²SCAN+rVV10 single point of a molecule in VASP, after a rough start in RPBE, 3 runs (5 to 6 atoms): 79 to 120 s each on 8 vCPUs (AMD EPYC, Intel Xeon).", "r²SCAN+rVV10 search for saddles and their ends in VASP, with the learned potential PET-MAD choosing the steps, 2 runs (107 atoms): 11,105 to 54,619 s each on 32 vCPUs (AMD EPYC).", "rev-vdW-DF2 single point of a molecule in VASP, after a rough start in RPBE, 3 runs (5 to 6 atoms): 30 to 37 s each on 8 vCPUs (AMD EPYC, Intel Xeon).", "RPBE single point of a molecule in VASP, after a rough start in RPBE, 3 runs (5 to 6 atoms): 13 to 25 s each on 8 vCPUs (AMD EPYC, Intel Xeon).", "HSE06-D3(BJ) single point of a molecule in VASP, after a rough start in RPBE, 3 runs (5 to 6 atoms): 23 to 34 s each on 8 vCPUs (AMD EPYC, Intel Xeon).", "rev-vdW-DF2 single point in VASP, after a rough start in RPBE, 9 runs (101 to 107 atoms): 252 to 578 s each on 32 vCPUs (AMD EPYC, Intel Xeon).", "RPBE single point in VASP, after a rough start in RPBE, 9 runs (101 to 107 atoms): 250 to 336 s each on 32 vCPUs (AMD EPYC, Intel Xeon).", "HSE06-D3(BJ) single point in VASP, after a rough start in RPBE, 9 runs (101 to 107 atoms): 2,787 to 5,166 s each on 32 vCPUs (AMD EPYC, Intel Xeon).", "r²SCAN+rVV10 force constants by finite differences in VASP, 10 runs (101 to 107 atoms): 8,463 to 24,212 s each on 32 vCPUs (AMD EPYC, Intel Xeon).", "r²SCAN+rVV10 force constants by finite differences in VASP, 3 runs (5 to 6 atoms): 467 to 893 s each on 8 vCPUs (AMD EPYC, Intel Xeon).", "search for the lowest product with the learned potential PET-MAD and D3(BJ) (107 atoms): 480 s on 16 vCPUs (AMD EPYC)."]}